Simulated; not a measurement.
{"formula": "CsK2Sb", "space_group": "Fm-3m", "property": "self-trapping of a carrier as a small polaron", "of": {"carrier": "electron"}, "method": {"name": "r²SCAN+rVV10 supercell at one k-point, searched from several distortions in PBEsol, with the carrier's self-interaction avoided by taking its energy from an orbital of the distorted, neutral cell and its forces from a run with a twentieth of it", "program": "VASP 6.6.1, with our DFT code for the permittivities", "known_error": "In 34 cases in oxides and halides, of which only three were free holes, it agreed with measurement on whether a carrier traps itself."}, "notes": ["A starting distortion around a single atom was calculated for K and Cs, and for no other element.", "The values leave out spin–orbit coupling.", "The remaining notes are on the crystal's structure and ground state.", "The gap in r²SCAN+rVV10 is typically 20 to 30% too narrow, by our tests.", "With spin–orbit coupling a gap in r²SCAN+rVV10 is usually too narrow, so it needn't be nearer the real one than the gap without."], "values": {"trapping_energy_eV": 0.0}, "structure": {"cell": {"a": 8.547}, "sites": [["Cs", "4a", 0, 0, 0], ["K", "8c", 0.25, 0.25, 0.25], ["Sb", "4b", 0.5, 0.5, 0.5]], "relaxed_in": "r²SCAN+rVV10", "starting_structure": "a calculated one from the Materials Project"}, "ground_state": {"method": "r²SCAN+rVV10", "program": "our DFT code", "energy_above_hull_meV_per_atom": 0, "magnetic_order": "none"}, "notes_on_the_results": {"notes": ["The supercell has 48 atoms, and its images lie 12.1 Å apart. In that cell, at one mean-value k-point, away from Γ, VASP relaxed three starting distortions with PBEsol, in which none bound the electron, and then the likeliest of them with r²SCAN+rVV10. In r²SCAN+rVV10, at that k-point, the undistorted cell's lowest empty orbital is 70% on K, 24% on Cs and 6% on Sb, counting only what lies within spheres about the atoms, which would miss much of it if it is s-like.", "No self-trapped electron was found. From the likeliest starting structure it spread too far to count as localised in both functionals, even when the forces that it exerts on the atoms were artificially increased. So the trapping energy is given as 0. A large polaron, wider than the cell, isn't ruled out."]}, "run_times": {"this_property": ["Our DFT code, r²SCAN single point, 2 runs (4 atoms): 3 s (4×4×4 k-mesh) and 3 s (6×6×6 k-mesh) on 4 vCPUs (AMD EPYC).", "Our DFT code, r²SCAN single point with band energies, 2 runs (4 atoms, 4×4×4 k-mesh): 3 s (bands at 11 k-points) and 4 s (bands at 32 k-points) on 4 vCPUs (AMD EPYC).", "Our DFT code, r²SCAN DFPT Γ-point phonons, permittivity and Born charges with their ground state (4 atoms, 5×5×5 k-mesh, further k-points of its own for the field's response): 35 s on 4 vCPUs (AMD EPYC)."]}}